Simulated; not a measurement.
{"formula": "Zr2Ti3Ni2", "space_group": "C2/m", "property": "relaxed structure and formation energy", "method": {"name": "r²SCAN", "program": "dft", "known_error": "On alloys and other crystals with few anions or none in our tests, it missed measured formation enthalpies by 0.05 eV per atom and volumes by 1.5% on average. Its competing phases and elements may have used any of our builds. Put on one zero, their energies agreed within 0.13 meV per atom in nine of ten, but about one magnetic run in fifty ended in another state."}, "notes": ["A learned potential took the relaxation's first steps, and DFT finished it. No distortion of lower symmetry was looked for, except any that an order of spins or orbitals brings, so the crystal may be unstable against one.", "The hull is built from a list of measured and predicted phases of these elements, in the same method. Most of those were relaxed by a learned potential and then loosely by DFT, which in a few left the potential's cell as it was.", "In our tests the cohesive energies of 22 transition metals missed by 0.4 eV per atom on average, and a compound carries its elements' errors in proportion.", "The states at the Fermi level are averaged over about 0.1 eV.", "A label such as Ti1 counts that element's sites, in the structure's order.", "The formation energy is relative to ω-Zr (lower in r²SCAN than its usual form), ω-Ti (lower in r²SCAN than its usual form) and ferromagnetic fcc Ni.", "Our list of phases has no other structure of this formula, so none was compared."], "structure": {"cell": {"a": 10.259, "b": 3.974, "c": 6.677, "beta": 119.03}, "sites": [["Zr", "4i", 0.3599, 0, 0.2075], ["Ti", "2a", 0, 0, 0], ["Ti", "4i", 0.1294, 0, 0.4613], ["Ni", "4i", 0.3619, 0, 0.7934]], "relaxed_in": "r²SCAN", "before_relaxation": {"source": "a calculated one from the Alexandria database", "space_group": "C2/m", "cell": {"a": 10.317, "b": 3.925, "c": 6.798, "beta": 118.85}, "sites": [["Zr", "4i", 0.3584, 0, 0.2055], ["Ti", "2a", 0, 0, 0], ["Ti", "4i", 0.1273, 0, 0.4593], ["Ni", "4i", 0.3601, 0, 0.7916]]}}, "values": {"formation_energy_eV_per_atom": -0.213, "energy_above_hull_meV_per_atom": 55, "cohesive_energy_eV_per_atom": 5.18, "band_gap_eV": 0.0, "states_at_fermi_level_per_eV_per_atom": 0.88, "unenhanced_sommerfeld_coefficient_mJ_per_K2_per_mol_of_atoms": 2.06, "density_g_per_cm3": 6.19, "volume_Å3_per_atom": 17.0, "magnetic_order": "none", "dimensions_of_bonding": 3, "is_polar": false, "nearest_neighbours_Å": {"Ti–Ni": 2.34, "Zr–Ni": 2.77}, "neighbours": {"Zr": "4 Ni (1 at 2.77, 1 at 2.86 and 2 at 3.02 Å), 8 Ti at 2.94 to 3.51 Å and 3 Zr (2 at 3.26 and 1 at 3.55 Å)", "Ti1": "4 Ni at 2.44 Å, 2 Ti at 2.70 Å and 6 Zr (4 at 3.14 and 2 at 3.25 Å)", "Ti2": "3 Ni (1 at 2.34 and 2 at 2.64 Å), 4 Ti (1 at 2.70, 1 at 2.94 and 2 at 3.02 Å) and 5 Zr (2 at 2.94, 2 at 3.15 and 1 at 3.51 Å)", "Ni": "5 Ti (1 at 2.34, 2 at 2.44 and 2 at 2.64 Å), 4 Zr (1 at 2.77, 1 at 2.86 and 2 at 3.02 Å) and 1 Ni at 2.84 Å"}, "lowest_mixture_of_other_formulas": [{"formula": "ZrTiNi", "space_group": "Pnma", "share_of_atoms": 0.857, "formation_energy_eV_per_atom": -0.313, "structure_is_by_analogy": true}, {"formula": "Ti", "share_of_atoms": 0.143}], "energy_above_that_mixture_meV_per_atom": 55}, "notes_on_the_results": {"notes": ["No lower state came from starting with parallel or opposed spins."]}, "run_times": {"relaxation_and_ground_state": ["The learned potential PET-OMat, first guess at the structure, which DFT may not use (7 atoms): 9 s on 4 vCPUs (AMD EPYC).", "r²SCAN single point, 16 runs (7 atoms): from 8 s (288 k-points, light settings) to 31 s (288 k-points, spin-polarised, light settings) on 4 vCPUs (AMD EPYC), summing to 5.3 min.", "r²SCAN single point, 6 runs: from 8 s (7 atoms, 800 k-points) to 41 s (14 atoms, 144 k-points, spin-polarised, light settings) on 16 vCPUs (AMD EPYC), summing to 2.0 min.", "r²SCAN relaxation (7 atoms, 360 k-points, 8 steps): 17 s on 16 vCPUs (AMD EPYC).", "r²SCAN single point with band energies (7 atoms, 400 k-points, bands at 482 k-points): 13 s on 16 vCPUs (AMD EPYC).", "Together these used 63 vCPU-minutes."]}}